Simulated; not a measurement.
{"formula": "Nb4NiGe", "space_group": "P4/mcc", "property": "plasma frequency and Fermi velocity", "method": {"name": "r²SCAN", "program": "The DFT code and BoltzTraP2 26.3.1", "known_error": "In our tests on 28 metals, its plasma frequencies missed the measured ones by 13% in the median and were mostly too high, most of all in the magnets Fe and FeSn, at 1.7 and 2.6 times the measured."}, "notes": ["BoltzTraP2 interpolated the bands from 1716 irreducible k-points. The sums over the Fermi surface are at 300 K, without spin–orbit coupling. The plasma frequency is Drude's, unscreened. All electrons are taken to have one mean free path λ, which isn't calculated. Correlations that make electrons heavier are left out."], "structure": {"cell": {"a": 6.256, "c": 5.007}, "sites": [["Nb", "8m", 0.1486, 0.3339, 0], ["Ni", "2a", 0, 0, 0.25], ["Ge", "2c", 0.5, 0.5, 0.25]], "relaxed_in": "r²SCAN", "starting_structure": "a calculated one, made by putting other elements into a structure from the Materials Project or the Crystallography Open Database and relaxing it with the learned potential PET-OMat"}, "values": {"plasma_frequency_eV": 2.51, "rms_fermi_velocity_1e5_m_per_s": 2.05, "resistivity_times_mean_free_path_1e-16_ohm_m2": 17.4, "lowest_plasma_frequency_eV": 2.07, "highest_plasma_frequency_eV": 3.21, "resistivity_times_mean_free_path_along_best_axis_1e-16_ohm_m2": 11.1, "resistivity_times_mean_free_path_along_worst_axis_1e-16_ohm_m2": 24.4}, "ground_state": {"method": "r²SCAN", "program": "dft", "energy_above_hull_meV_per_atom": 38, "magnetic_order": "none"}, "notes_on_the_results": {"notes": ["The plasma frequency is 2.07 eV in the ab plane and 3.21 along c, with a root mean square of 2.51. On their own k-mesh, these sums have 0.94 states per eV and atom at the Fermi level.", "The resistivity times λ is 24.4 × 10⁻¹⁶ Ω m² in the ab plane and 11.1 along c, with a harmonic mean of 17.4."]}, "run_times": {"this_property": ["r²SCAN single point with band energies (12 atoms, 250 k-points, bands at 48 k-points): 16 s on 4 vCPUs (AMD EPYC).", "r²SCAN single point with band energies, 9 runs (12 atoms, 250 k-points): from 9 s (bands at 115 k-points) to 50 s (bands at 684 k-points) on 16 vCPUs, summing to 3.3 min.", "BoltzTraP2, band interpolation and Boltzmann transport, 5 runs (12 atoms, 9 bands): from 4 s (48 irreducible k-points) to 24 s (1,716 irreducible k-points) on 4 vCPUs (AMD EPYC), summing to 41 s.", "Together these used 57 vCPU-minutes."]}}